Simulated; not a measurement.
{"formula": "MnZn5", "space_group": "P4/mmm", "property": "magnetic ground state among collinear orders", "method": {"name": "r²SCAN", "program": "dft", "known_error": "On metals of V to Ni other than oxides and halides in our tests, it told rightly whether a magnet has a net moment or is an antiferromagnet in 82 of 96, made strong magnets' net moments 14% too large on average, and gave moments to 13 of 22 that have no magnetic order. Its competing phases and elements may have used any of our builds. Put on one zero, their energies agreed within 0.13 meV per atom in nine of ten, but about one magnetic run in fifty ended in another state."}, "notes": ["The moments are spins alone, and a site's is that within a sphere whose radius is about 0.4 of its atom's shortest bond.", "A label such as Zn3 counts that element's sites, in the structure's order.", "Moments that are too large can reverse the polarisation's sign, as they do in iron.", "In our tests r²SCAN made most magnetic metals' net moments too large, a few by over half. A weak moment can be several times too large, and even a large one may not be real."], "caution": "Some of these results are doubtful; see the notes after them.", "structure": {"cell": {"a": 2.758, "c": 11.069}, "sites": [["Mn", "1a", 0, 0, 0], ["Zn", "1d", 0.5, 0.5, 0.5], ["Zn", "2g", 0, 0, 0.3329], ["Zn", "2h", 0.5, 0.5, 0.1657]], "relaxed_in": "r²SCAN", "starting_structure": "a calculated one from the Alexandria database"}, "values": {"magnetic_order": "ferromagnetic", "kind_of_order_is_decided_in_this_method": true, "net_moment_μB_per_formula_unit": 3.44, "magnetisation_T": 0.48, "site_moments_μB": {"Mn": 3.55, "Zn3": -0.06}, "spin_polarisation_at_fermi_level_percent": -33, "list_of_orders": [{"order": "parallel spins", "energy_meV_per_magnetic_atom": 0}, {"order": "spins opposed in none of the Mn–Mn pairs at 2.77 Å, none at 3.92 Å and all at 10.93 Å", "energy_meV_per_magnetic_atom": 0.6}, {"order": "spins opposed in 1/4 of the Mn–Mn pairs at 2.77 Å, half at 3.92 Å and all at 10.93 Å", "energy_meV_per_magnetic_atom": 20}, {"order": "spins opposed in 1/4 of the Mn–Mn pairs at 2.77 Å, half at 3.92 Å and none at 10.93 Å", "energy_meV_per_magnetic_atom": 42}, {"order": "spins opposed in all of the Mn–Mn pairs at 2.77 Å, none at 3.92 Å and all at 10.93 Å", "energy_meV_per_magnetic_atom": 138}]}, "ground_state": {"method": "r²SCAN", "program": "dft", "energy_above_hull_meV_per_atom": 46}, "notes_on_the_results": {"notes": ["By their coarse meshes of k-points, the list's energies can be several meV off.", "The polarisation is averaged over about 0.1 eV, and is negative since it favours the minority spin.", "Another structure of this formula, one from Alexandria in space group Cmmm, lies 35 meV per atom below the crystal.", "This is the lowest state found from nine collinear starts. The list's distances and energies, per Mn, are from rougher runs with fewer k-points, on the structure relaxed from parallel spins. With the two compared states relaxed and with the full k-points, the best other state lies 5.7 meV per Mn higher. The list leaves out further states, from +55 up."]}}